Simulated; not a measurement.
{"formula": "BaCa2PtO5", "space_group": "Immm", "property": "band gap", "method": {"name": "HSE06, without phonons or spin–orbit coupling, but for the values that name the coupling", "program": "dft", "known_error": "We have no test on such crystals, and in our tests on nine compounds of Pd, Pt or Ir without moments, none an oxide, fluoride or chloride, HSE06 missed the measured gap by 0.3 eV on average, either way."}, "notes": ["The change that spin–orbit coupling makes to the gap is from HSE06 made self-consistent with it.", "Coordinates of k are in the reciprocal axes of the conventional cell."], "structure": {"cell": {"a": 3.919, "b": 5.79, "c": 11.159}, "sites": [["Ba", "2a", 0, 0, 0], ["Ca", "4j", 0.5, 0, 0.2876], ["Pt", "2c", 0.5, 0.5, 0], ["O", "2d", 0.5, 0, 0.5], ["O", "8l", 0, 0.2346, 0.3639]], "relaxed_in": "r²SCAN", "starting_structure": "a calculated one from the Alexandria database"}, "values": {"band_gap_eV": 1.62, "gap_type": "indirect", "valence_top_at": "zone-boundary point k = (0.5, 0, 0.5)", "conduction_bottom_at": "Γ", "least_direct_gap_eV": 2.39, "least_direct_gap_at": "zone-boundary point k = (0, 0.5, 0.5)", "band_gap_with_spin_orbit_eV": 1.59, "least_direct_gap_with_spin_orbit_eV": 2.43}, "ground_state": {"method": "r²SCAN", "program": "dft", "energy_above_hull_meV_per_atom": 33, "band_gap_eV": 0.31, "band_gap_with_spin_orbit_eV": 0.27, "magnetic_order": "none"}, "run_times": {"this_property": ["HSE06 single point with band energies, 2 runs (9 atoms): 11 s (36 k-points, bands at 2 k-points) and 27 s (135 k-points, bands at 8 k-points) on 16 vCPUs (AMD EPYC).", "HSE06+SOC single point with band energies (9 atoms, 36 k-points, bands at 2 k-points): 51 s on 16 vCPUs (AMD EPYC).", "Together these used 24 vCPU-minutes."]}}